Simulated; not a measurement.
{"formula": "Rb2B12H12", "space_group": "Fm-3", "property": "Seebeck coefficient against doping and temperature", "of": {"carriers": "holes"}, "method": {"name": "Boltzmann equation at a constant relaxation time, on r²SCAN's bands with spin–orbit coupling", "program": "The DFT code and BoltzTraP2 26.3.1", "known_error": "In our only tests with gaps over 1 eV in r²SCAN, on three oxides and TiCoSb, whose gaps reach 2.2 eV, it fell short of all 14 measured coefficients, typically by a third."}, "notes": ["BoltzTraP2 interpolated the bands from 50 k-points that symmetry leaves distinct, and misses further points near the edges by about 4 meV.", "Each mass is that of one parabolic band with as many holes and the same conductivity or Seebeck coefficient.", "While one sign of carrier conducts, the coefficient depends on how the relaxation time changes with energy, and not on its length. The second set of values has scattering in proportion to the density of states, which in doped crystals missed measurements by more, nearly always falling short, and sometimes had the wrong sign.", "Doping only moves the Fermi level in the static crystal's bands, which is crude at 10²¹ per cm³. Phonon drag and polarons are left out, and whether the crystal can be so doped or so heated isn't calculated.", "The remaining notes are on the crystal's structure and ground state.", "The gap in r²SCAN is typically 20 to 30% too narrow, by our tests."], "caution": "Some of these results are doubtful; see the notes after them.", "values": {"net_doping_per_cm3": [1e+18, 1e+19, 1e+20, 1e+21], "seebeck_coefficient_microvolt_per_K": {"300 K": [882, 683, 485, 288], "600 K": [961, 762, 564, 366], "900 K": [985, 786, 588, 389]}, "seebeck_coefficient_with_scattering_by_density_of_states_microvolt_per_K": {"300 K": [877, 679, 482, 291], "600 K": [1008, 810, 611, 415], "900 K": [1029, 831, 632, 434]}, "conductivity_over_relaxation_time_1e18_per_ohm_m_s": {"300 K": [0.0011, 0.011, 0.11, 1.1], "600 K": [0.00099, 0.0099, 0.099, 0.98], "900 K": [0.001, 0.01, 0.1, 1.0]}, "fermi_level_below_the_valence_band_top_eV": {"300 K": [-0.22, -0.16, -0.1, -0.04], "600 K": [-0.47, -0.35, -0.24, -0.11], "900 K": [-0.74, -0.56, -0.38, -0.2]}, "conductivity_mass_in_electron_masses": {"300 K": [25, 25, 25, 26], "600 K": [29, 29, 29, 29], "900 K": [28, 28, 28, 28]}, "seebeck_mass_in_electron_masses": {"300 K": [20, 20, 20, 20], "600 K": [19, 19, 19, 19], "900 K": [15, 15, 15, 15]}, "highest_power_factor_over_relaxation_time_1e10_W_per_m_K2_s": {"300 K": 9.1, "600 K": 13, "900 K": 15}, "doping_at_that_power_factor_per_cm3": {"300 K": 1e+21, "600 K": 1e+21, "900 K": 1e+21}, "seebeck_coefficient_at_that_power_factor_microvolt_per_K": {"300 K": 288, "600 K": 366, "900 K": 389}, "gap_of_these_bands_eV": 6.02}, "structure": {"cell": {"a": 10.843}, "sites": [["Rb", "8c", 0.25, 0.25, 0.25], ["B", "48h", 0, 0.0816, 0.1326], ["H", "48h", 0, 0.1384, 0.2273]], "relaxed_in": "r²SCAN", "starting_structure": "a measured one from the Crystallography Open Database"}, "ground_state": {"method": "r²SCAN", "program": "dft", "energy_above_hull_meV_per_atom": 0, "magnetic_order": "none"}, "notes_on_the_results": {"notes": ["The holes are so heavy that they may hop rather than move in bands, which the calculation assumes.", "The bands have a gap of 6.02 eV, against a gap of 6.02 eV without spin–orbit coupling.", "Within 0.3 eV of their top, the valence bands have maxima at a point near k = (1, 0.33, 0) (one valley), at a point near k = (0.35, 0.35, 0.35) (8 valleys, 0.02 eV lower), at a point near k = (0.81, 0.19, 0.39) (one valley, 0.05 eV lower), at L (one valley, 0.09 eV lower) and further off at other points. Here k is in the reciprocal axes of the conventional cell. Valleys with a barrier of under 15 meV between them count as one.", "The highest power factor is sought among the dopings of 10¹⁷ to 10²¹ per cm³ that give the coefficient the carriers' own sign, and leave the Fermi level within 0.5 eV of the gap. At 300, 600 and 900 K it is still rising at one of those limits."]}, "run_times": {"this_property": ["r²SCAN+SOC single point with band energies, 3 runs (26 atoms, 3×3×3 k-mesh): from 7 s (bands at 11 k-points) to 20 s (bands at 72 k-points) on 16 vCPUs (AMD EPYC), summing to 35 s.", "BoltzTraP2, band interpolation and Boltzmann transport (26 atoms, 11 bands, 50 irreducible k-points): 6 s on 4 vCPUs (AMD EPYC).", "BoltzTraP2, band interpolation and search for valleys (26 atoms, 11 bands, 50 irreducible k-points): 4 s on 4 vCPUs (AMD EPYC).", "Together these used 10 vCPU-minutes."]}}